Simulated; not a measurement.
{"formula": "Na2BaCeF8", "space_group": "I-4m2", "property": "band gap", "method": {"name": "HSE06, without phonons or spin–orbit coupling, but for the values that name the coupling", "program": "dft", "known_error": "In our three tests on gaps that end in an empty f level, HSE06 without spin–orbit coupling lay 0 to 1.1 eV above the measured optical gap."}, "notes": ["The change that spin–orbit coupling makes to the gap is from HSE06 made self-consistent with it.", "Coordinates of k are in the reciprocal axes of the conventional cell."], "values": {"band_gap_eV": 4.71, "gap_type": "indirect, but nearly direct", "valence_top_at": "Γ", "conduction_bottom_at": "zone-boundary point k = (0, 0, 1)", "least_direct_gap_eV": 4.73, "least_direct_gap_at": "Γ", "band_gap_with_spin_orbit_eV": 4.57, "gap_type_with_spin_orbit": "direct", "conduction_bottom_with_spin_orbit_at": "Γ", "least_direct_gap_with_spin_orbit_eV": 4.57}, "structure": {"cell": {"a": 5.651, "c": 11.584}, "sites": [["Na", "2a", 0, 0, 0], ["Na", "2c", 0, 0.5, 0.25], ["Ba", "2b", 0, 0, 0.5], ["Ce", "2d", 0, 0.5, 0.75], ["F", "16j", 0.227, 0.2594, 0.8631]], "relaxed_in": "r²SCAN", "starting_structure": "a calculated one from the Alexandria database"}, "ground_state": {"method": "r²SCAN", "program": "dft", "energy_above_hull_meV_per_atom": 28, "band_gap_eV": 2.99, "magnetic_order": "none"}, "run_times": {"this_property": ["HSE06 single point with band energies (12 atoms, 75 k-points, bands at 6 k-points): 1.7 min on 16 vCPUs (Intel Xeon).", "r²SCAN+SOC single point with band energies (12 atoms, 32 k-points, with a search for the band edges over many further k-points): 19 s on 16 vCPUs (Intel Xeon).", "HSE06+SOC single point with band energies (12 atoms, 75 k-points, bands at 1 k-point): 5.5 min on 16 vCPUs (Intel Xeon).", "Together these used 2.0 vCPU-hours."]}}